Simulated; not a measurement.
{"formula": "HfFeGa5", "space_group": "P4/mmm", "property": "Bader charges", "method": {"name": "r²SCAN, with Bader's analysis of the density", "program": "our DFT code", "known_error": "In our tests on over 100 crystals, our DFT code's and VASP's mean charges of an element differed by 0.01 e in the median, and by about 0.3 e at most, in perchlorates, where our DFT code's match a calculation with all the electrons."}, "notes": ["Sites are numbered by element in the order of the structure's list, and are given only where an element's atoms differ by 0.05 e or more.", "A Bader charge is not an oxidation state: in a salt it's usually smaller, and in an alloy it also counts how the atoms share the space.", "Our own script averages the atoms' charges, and gives any maximum of the density on a bond between two like atoms of a non-metal or metalloid to those atoms.", "Electrons between the atoms, as in an electride, count as an atom's unless the density has a maximum there.", "The values leave out spin–orbit coupling.", "The remaining notes are on the crystal's structure and ground state.", "r²SCAN puts the magnetic metals Cr, Fe and Co too low in energy beside many of their compounds, so one that has been made can seem unstable, most of all where that element is among its competing phases.", "r²SCAN can give a metal moments that are too large, or that the real one lacks, and can choose the wrong order."], "values": {"mean_charges_e": {"Hf": 1.38, "Fe": -0.25, "Ga": -0.23}, "charges_of_unlike_sites_e": {"Ga1": -0.51, "Ga2": -0.15}, "mean_basin_volumes_Å3": {"Hf": 14.6, "Fe": 12.9, "Ga": 16.8}}, "structure": {"cell": {"a": 4.097, "c": 6.656}, "sites": [["Hf", "1a", 0, 0, 0], ["Fe", "1b", 0, 0, 0.5], ["Ga", "1c", 0.5, 0.5, 0], ["Ga", "4i", 0, 0.5, 0.3032]], "relaxed_in": "r²SCAN", "starting_structure": "a calculated one from the Alexandria database"}, "ground_state": {"method": "r²SCAN", "program": "our DFT code", "energy_above_hull_meV_per_atom": 13, "magnetic_order": "antiferromagnetic"}, "run_times": {"this_property": ["Our DFT code, r²SCAN single point with Bader charges (14 atoms, 392 k-points, spin-polarised): 51 s on 16 vCPUs (AMD EPYC)."]}}